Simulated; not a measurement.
{"property": "core-level binding energies and their shifts (XPS)", "surface": "α-quartz SiO₂(0001) with 9.7 geminal silanols per nm²", "species": "HNEtMe (ethylmethylamine), after a reaction on the surface. It has become C3H10N (with H from the slab, with no bond to the surface). Within the slab 1 O–H bond opened.", "structure_from": "r²SCAN+rVV10 in our DFT code relaxed it, after a search with a learned potential. That search was for the whole adsorbate and met this product on the way, so other products may lie lower, and the barrier to it wasn't calculated. In that functional it lies at -0.93 eV from the clean slab and the free adsorbate.", "series": ["Core levels of the products of the adsorption of the secondary amines on α-quartz SiO₂(0001) with 9.7 geminal silanols per nm², changing the alkyl groups", "Core levels of the products of the adsorption of HNEtMe on hydroxylated SiO₂, changing its form and face"], "slab": "The slab was cut from the bulk crystal, with five planes of Si. Its lowest layers are held at the bulk's places, and their cut bonds are capped with OH. Its top was annealed with the learned potential PET-MAD-S 1.6, and r²SCAN+rVV10 then chose among several forms. Here its cell has 35 Si, 84 O, 37 H, 3 C and N in all, on 1.44 nm², which makes 0.70 of the added species per nm².", "definition": "A binding energy is the energy that takes one electron out of that atom's core shell, with the other electrons relaxed and the nuclei held, as in the main line of an X-ray photoelectron spectrum (XPS). It counts from the clean face's vacuum level, with the substrate's own lines held where they are on the clean face, as spectra are aligned in practice. A measured spectrum counts from the sample's Fermi level, and so lies several eV lower, so it's the distances between the lines here, the substrate's included, that compare with one. A shift is this line less the other, so that a positive one is a higher binding energy. Its initial-state part is the change in the depth of the shell's Kohn–Sham level without a hole, and its final-state part is the rest, which is negative where the hole is better screened. Satellites, multiplets and vibrations are left out.", "method": "Plane-wave PAW DFT in VASP 6.6.1, in r²SCAN, HSE06 and PBEsol, all on that one structure, with a cutoff of 450 eV, real-space projectors, Gaussian smearing of 0.05 eV, the Γ point, and the Coulomb kernel cut off across the vacuum. The PAW files are Si_GW, O, H, C and N_GW. Each energy is the difference of two self-consistent total energies, with and without the hole (ΔSCF). The hole is spherical and has no spin, and the rest of the core is frozen. The runs have no spin. The electron leaves the slab. Our own classical correction turns the thin slab, with a hole in every cell, into a thick solid with one hole. It treats the hole as a charge in a layered dielectric (after Komsa and Pasquarello, Phys. Rev. Lett. 110, 095505, 2013), whose permittivity is the slab's own answer to a field in r²SCAN. With a hole the bands' fillings are held, with few or no empty bands, so VASP's warnings of too few bands and of their order are expected. The energy is minimised until a step gains under 3 meV, or for at most 16 steps (twice, if those still gain over 30), in PBEsol from the ground state's orbitals, and then in each other functional from the last one's. That aims at the state which grows out of the ground state, though where the hole pulls an empty level down, electrons can drift into it. Charges are Bader's, from critic2, and count the hole's own. They're only a rough guide to a shift, since a hole makes its atom's basin swell, and the border between two atoms of one element moves easily. So a species' gain of Bader electrons overstates what the hole draws from the slab, most of all where its atom is bonded to the surface. A bond here is a distance within about 0.4 Å of the sum of two covalent radii.", "scale": "The calculation gives only differences, so each functional is made to match one measured line of each element, which no shift depends on: N 1s at 405.52 eV in NH3 gas (as given by Jana and Herbert, 2023); C 1s at 290.84 eV in CH4 gas (as given by Wang and Chong, 2025); O 1s at 539.9 eV in H2O gas (as given by Ozaki et al., 2016); Si 2p3/2 at 107.1 eV in SiH4 gas (our estimate from the 107.3 eV that Ozaki et al., 2016 give for Si 2p, which we take for the doublet's centre).", "known_errors": "Our lab check was on OH, water and small molecules on oxides, half of them on TiO₂. r²SCAN missed 14 measured shifts between two lines of one element in one sample by 0.30 eV on average, or 11% of their mean size (HSE06 by 0.31 eV and PBEsol by 0.29 eV), and by 1.1 at most, and had the right sign in 14 of the 14 of 0.2 eV or more. It missed 4 distances between lines of unlike elements by 0.34 eV on average, or 0.16% (HSE06 by 0.26 eV and PBEsol by 0.53 eV), and by 0.5 at most. That met our own marks. It had no case like this one, with such a species on this sort of substrate, so these values' errors may be larger. On the molecules by which we chose the PAW files, r²SCAN's shifts differed on average from those of all-electron PySCF, whose whole core relaxes, by 0.04 eV for N (1%; 8 molecules; 0.02 eV in the final-state part alone), 0.05 eV for C (1%; 10 molecules; 0.03 eV in the final-state part alone), 0.03 eV for O (2%; 8 molecules; 0.05 eV in the final-state part alone) and 0.18 eV for Si (7%; 6 molecules; 0.11 eV in the final-state part alone). In tests on a few insulators and semiconductors, a line moved by 0.03 eV on average and 0.16 at most with the holes twice as far apart, at the same coverage (21 holes, in PBEsol); by 0.03 eV on average and 0.10 at most with a thicker slab (9 holes, in PBEsol); by 0.01 eV on average and 0.08 at most with a finer k-mesh (15 holes, in PBEsol); by 0.03 eV on average and 0.13 at most with a cutoff of 600 eV and exact projectors (9 holes, in r²SCAN). Between our thin slabs of one compound, the distance of the substrate's own lines from each other varies by up to about 0.4 eV (0.7 in SrTiO₃). No shift of a surface species from a free molecule was checked against measurements, and such a one also has the error of the face's vacuum level. The lines are for this coverage, and include the field of the species in the other cells. In three PBEsol tests outside metals, a quarter of the coverage moved a line by 0.14 to 0.37 eV, or 14 to 27% of the species' change to the vacuum level. A line also depends on its structure: bonds 0.02 Å shorter moved one molecule's Hf 4f by 0.22 eV.", "substrate": {"about": "Its own lines are of a hole on one atom near the clean slab's middle, which is only 5 Å under its outermost atoms, moved by their initial-state shifts to the mean of that element's atoms there.", "binding_energy_eV": {"Si 2p3/2": {"r²SCAN": 108.69, "HSE06": 108.74, "PBEsol": 108.44}, "O 1s": {"r²SCAN": 538.0, "HSE06": 537.98, "PBEsol": 537.98}}, "electronic_permittivity_in_the_slab's_middle_in_r²SCAN": 2.4, "change_of_the_vacuum_level_from_the_clean_face's_in_r²SCAN_eV": -0.97}, "lines": [{"line": "N 1s", "atom": "N1", "which_is": "N in C3H10N (which has no bond to the surface), bonded to 2 H and 2 C", "atoms_like_it_with_itself": 1, "bond_lengths_ang": {"H": [1.03, 1.14], "C": [1.47, 1.48]}, "hydrogen_bonds": ["donated to O, 1.36 Å from the H", "donated to O, 1.82 Å from the H"], "height_over_the_clean_face's_outermost_heavy_atom_ang": 1.8, "binding_energy_eV": {"r²SCAN": 406.67, "HSE06": 406.77, "PBEsol": 406.69}, "shifts": [{"from": "free HNEtMe's N bonded to H and 2 C", "eV": {"r²SCAN": 2.03, "HSE06": 2.11, "PBEsol": 1.94}, "initial-state_part_in_r²SCAN_eV": 2.99, "final-state_part_in_r²SCAN_eV": -0.96}], "in_r²SCAN": {"bader_charge_without_and_with_the_hole_e": [-1.23, -1.22], "species'_gain_of_bader_electrons_with_the_hole": 0.14, "correction_for_the_hole's_images_already_included_eV": 2.6}}, {"line": "C 1s", "atom": "C2", "which_is": "C in C3H10N (which has no bond to the surface), bonded to 3 H and N", "atoms_like_it_with_itself": 1, "bond_lengths_ang": {"H": [1.09, 1.09, 1.09], "N": [1.47]}, "height_over_the_clean_face's_outermost_heavy_atom_ang": 2.2, "binding_energy_eV": {"r²SCAN": 292.37, "HSE06": 292.42, "PBEsol": 292.28}, "shifts": [{"from": "free HNEtMe's C bonded to 3 H and N", "eV": {"r²SCAN": 1.06, "HSE06": 1.09, "PBEsol": 0.97}, "initial-state_part_in_r²SCAN_eV": 1.82, "final-state_part_in_r²SCAN_eV": -0.76}], "in_r²SCAN": {"bader_charge_without_and_with_the_hole_e": [0.3, -0.77], "species'_gain_of_bader_electrons_with_the_hole": 0.08, "correction_for_the_hole's_images_already_included_eV": 2.64}}, {"line": "C 1s", "atom": "C3", "which_is": "C in C3H10N (which has no bond to the surface), bonded to 2 H, N and C", "atoms_like_it_with_itself": 1, "bond_lengths_ang": {"H": [1.09, 1.09], "N": [1.48], "C": [1.52]}, "height_over_the_clean_face's_outermost_heavy_atom_ang": 2.9, "binding_energy_eV": {"r²SCAN": 292.51, "HSE06": 292.57, "PBEsol": 292.48}, "shifts": [{"from": "free HNEtMe's C bonded to 2 H, N and C", "eV": {"r²SCAN": 1.19, "HSE06": 1.23, "PBEsol": 1.11}, "initial-state_part_in_r²SCAN_eV": 1.85, "final-state_part_in_r²SCAN_eV": -0.66}], "in_r²SCAN": {"bader_charge_without_and_with_the_hole_e": [0.34, -0.74], "species'_gain_of_bader_electrons_with_the_hole": 0.08, "correction_for_the_hole's_images_already_included_eV": 2.72}}, {"line": "C 1s", "atom": "C4", "which_is": "C in C3H10N (which has no bond to the surface), bonded to 3 H and C", "atoms_like_it_with_itself": 1, "bond_lengths_ang": {"H": [1.09, 1.09, 1.09], "C": [1.52]}, "height_over_the_clean_face's_outermost_heavy_atom_ang": 2.4, "binding_energy_eV": {"r²SCAN": 291.11, "HSE06": 291.13, "PBEsol": 291.06}, "shifts": [{"from": "free HNEtMe's C bonded to 3 H and C", "eV": {"r²SCAN": 0.52, "HSE06": 0.54, "PBEsol": 0.44}, "initial-state_part_in_r²SCAN_eV": 1.26, "final-state_part_in_r²SCAN_eV": -0.74}], "in_r²SCAN": {"bader_charge_without_and_with_the_hole_e": [0.07, -1.11], "species'_gain_of_bader_electrons_with_the_hole": 0.06, "correction_for_the_hole's_images_already_included_eV": 2.67}}, {"line": "O 1s", "atom": "O5", "which_is": "surface O bonded to Si", "atoms_like_it_with_itself": 1, "bond_lengths_ang": {"Si": [1.59]}, "hydrogen_bonds": ["accepted from O, 1.48 Å from the H", "accepted from N, 1.36 Å from the H"], "height_over_the_clean_face's_outermost_heavy_atom_ang": 0.0, "binding_energy_eV": {"r²SCAN": 536.09, "HSE06": 536.02, "PBEsol": 536.19}, "shifts": [{"from": "the substrate's own line", "eV": {"r²SCAN": -1.92, "HSE06": -1.96, "PBEsol": -1.79}, "initial-state_part_in_r²SCAN_eV": -1.61, "final-state_part_in_r²SCAN_eV": -0.31}], "in_r²SCAN": {"bader_charge_without_and_with_the_hole_e": [-1.5, -0.84], "correction_for_the_hole's_images_already_included_eV": 2.41}}], "agreement_of_the_functionals": {"shifts_whose_sign_they_agree_on": 5, "shifts_whose_sign_they_disagree_on": 0, "their_mean_span": "0.13 eV, or 10% of the shifts' mean size"}, "clean_face's_top_atoms'_binding_energies_in_r²SCAN_eV": ["O bonded to H and Si, 0.3 Å deep: 538.32", "O bonded to 2 Si, 1.5 Å deep: 538.17", "O bonded to 2 Si, 2.3 Å deep: 538.12"], "structure": {"about": "In Å, with z along the outward normal. The atoms with lines are numbered, and the rest of the species and the slab's nearest atoms follow.", "cell_ang": [[12.878, 0.0, 0.0], [-6.439, 11.153, 0.0], [0.0, 0.0, 23.0]], "atoms": ["N1 0.00 0.00 0.00", "C2 0.35 -1.37 0.41", "C3 -0.04 0.98 1.10", "C4 -0.47 2.34 0.58", "O5 1.66 0.73 -1.73", "H 0.76 0.34 -0.79", "H -0.49 3.06 1.39", "H -1.48 2.29 0.15", "H 0.22 2.70 -0.18", "H 0.96 1.02 1.53", "H -0.73 0.61 1.87", "H -0.89 -0.01 -0.51", "H -0.35 -1.75 1.15", "H 0.33 -2.01 -0.47", "H 1.36 -1.37 0.82", "H 1.89 2.18 -1.91", "Si 2.36 -0.28 -2.74", "O -2.02 -0.04 -1.95", "H -2.32 -0.96 -2.04", "O 2.16 3.17 -2.01", "O 3.67 0.43 -3.40", "O 1.37 -0.69 -3.98", "O 3.04 -1.58 -2.01", "O -3.34 2.27 -1.86", "H 2.63 -2.46 -1.93", "O -0.18 -2.63 -3.25", "H 1.30 -4.43 -1.85", "H -2.92 3.92 -1.92", "H -0.48 5.13 -1.81", "Si -2.46 1.26 -2.81", "O 0.47 5.30 -1.77", "O -2.40 -2.69 -1.83", "O 2.25 -4.23 -1.81", "Si 1.40 4.37 -2.76", "Si -1.42 -3.56 -2.81", "O -0.69 -4.80 -2.07", "O -1.12 2.04 -3.26", "H -4.30 2.07 -1.83", "O -2.50 4.80 -2.05"]}, "run_times": ["the ground state of a slab in VASP, in PBEsol and then r²SCAN and then HSE06, with its answer to a field (160 atoms): 1,620 s on 16 vCPUs (Intel Xeon).", "a core hole of a slab in VASP, in PBEsol and then r²SCAN and then HSE06, 5 runs (160 atoms): 885 to 1,358 s each on 16 vCPUs (AMD EPYC, Intel Xeon)."]}